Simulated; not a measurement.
{"formula": "Tb2Ni12P7", "space_group": "P-6", "property": "relaxed structure and formation energy", "method": {"name": "r²SCAN", "program": "our DFT code", "known_error": "On compounds of trivalent lanthanides with 4f in the core in our tests, it missed measured volumes by 1.5% and five formation enthalpies by 0.1 eV per atom on average. Its competing phases and elements may have used any of our builds. Put on one zero, their energies agreed within 0.13 meV per atom in nine of ten, but about one magnetic run in fifty ended in another state."}, "notes": ["A learned potential took the relaxation's first steps, and DFT finished it. No distortion of lower symmetry was looked for, except any that an order of spins or orbitals brings, so the crystal may be unstable against one.", "The hull is built from a list of measured and predicted phases of these elements, in the same method. Most of those were relaxed by a learned potential and then loosely by DFT, which in a few left the potential's cell as it was.", "The states at the Fermi level are averaged over about 0.1 eV.", "A label such as Tb1 counts that element's sites, in the structure's order.", "Our list of phases has no other structure of this formula, so none was compared.", "Tb is calculated as trivalent, with its 4f electrons held in the core, so their moment and levels are left out. Its PAW file is pslibrary's, regenerated with an added f projector that was set by agreement with VASP.", "Holding 4f in the core leaves false steps in formation energy from one lanthanide to the next. The energy above the hull mostly cancels these steps. A frozen 4f shell overstates the lanthanides' contraction."], "values": {"formation_energy_eV_per_atom": -0.816, "energy_above_hull_meV_per_atom": 0, "band_gap_eV": 0.0, "states_at_fermi_level_per_eV_per_atom": 0.47, "unenhanced_sommerfeld_coefficient_mJ_per_K2_per_mol_of_atoms": 1.1, "density_g_per_cm3": 8.02, "volume_Å3_per_atom": 12.21, "magnetic_order_without_4f_moments": "none", "dimensions_of_bonding": 3, "is_polar": false, "nearest_neighbours_Å": {"Ni–P": 2.13, "Tb–P": 2.86}, "neighbours": {"Tb1": "6 P at 2.88 Å, 12 Ni (6 at 3.00, 3 at 3.06 and 3 at 3.19 Å) and 2 Tb at 3.67 Å [TbP₆ trigonal prism; 3 more P at 3.70 Å]", "Tb2": "6 P at 2.86 Å, 9 Ni (6 at 2.94 and 3 at 3.09 Å) and 2 Tb at 3.67 Å [TbP₆ trigonal prism; 3 more P at 3.69 Å]", "Ni1 and Ni3": "4 P at 2.24 to 2.34 Å, 5 Ni at 2.47 to 2.81 Å and 3 Tb at 2.94 to 3.19 Å [NiP₄ tetrahedron, angles 105 to 115°]", "Ni2": "4 P (1 at 2.13, 1 at 2.20 and 2 at 2.31 Å), 7 Ni at 2.47 to 2.68 Å and 1 Tb at 3.06 Å [NiP₄ tetrahedron, angles 98 to 114°]", "Ni4": "5 P (1 at 2.27, 2 at 2.48 and 2 at 2.56 Å) and 9 Ni at 2.62 to 2.88 Å", "P1": "9 Ni (3 at 2.13 and 6 at 2.48 Å)", "P2": "7 Ni (5 at 2.20 to 2.27 and 2 at 2.56 Å) and 2 Tb at 2.86 Å", "P3": "7 Ni at 2.25 to 2.34 Å and 2 Tb at 2.88 Å"}, "lowest_mixture_of_other_formulas": [{"formula": "Tb6Ni20P13", "space_group": "P-6", "share_of_atoms": 0.619, "formation_energy_eV_per_atom": -0.979, "structure_is_by_analogy": true}, {"formula": "Ni2P", "space_group": "Fm-3m", "share_of_atoms": 0.381, "formation_energy_eV_per_atom": -0.524, "structure_is_from": "Alexandria"}], "energy_above_that_mixture_meV_per_atom": -11}, "structure": {"cell": {"a": 8.978, "c": 3.675}, "sites": [["Tb", "1a", 0, 0, 0], ["Tb", "1d", "1/3", "2/3", 0.5], ["Ni", "3j", 0.0995, 0.3945, 0], ["Ni", "3j", 0.393, 0.2107, 0], ["Ni", "3k", 0.0474, 0.7634, 0.5], ["Ni", "3k", 0.5469, 0.1202, 0.5], ["P", "1e", "2/3", "1/3", 0], ["P", "3j", 0.0733, 0.6295, 0], ["P", "3k", 0.2637, 0.0383, 0.5]], "relaxed_in": "r²SCAN", "before_relaxation": {"source": "a calculated one from the Materials Project", "space_group": "P-6", "cell": {"a": 9.043, "c": 3.69}, "sites": [["Tb", "1a", 0, 0, 0], ["Tb", "1d", "1/3", "2/3", 0.5], ["Ni", "3j", 0.1, 0.393, 0], ["Ni", "3j", 0.3928, 0.2113, 0], ["Ni", "3k", 0.0488, 0.7637, 0.5], ["Ni", "3k", 0.5437, 0.1163, 0.5], ["P", "1e", "2/3", "1/3", 0], ["P", "3j", 0.0727, 0.6272, 0], ["P", "3k", 0.2627, 0.0394, 0.5]]}}, "measured": ["The measured magnetic order of its Tb atoms is antiferromagnetic, in a collinear pattern, by neutron diffraction, on a powder, at low temperature (Reehuis et al., Journal of Magnetism and Magnetic Materials, 1998). The calculation holds the 4f electrons of Tb in the core, and so leaves out their moments.", "The measured Néel temperature of its Tb atoms is 12.5 K, by magnetometry and neutron diffraction, on a powder (Reehuis et al., Journal of Magnetism and Magnetic Materials, 1998). The calculation holds the 4f electrons of Tb in the core, and so leaves out their moments.", "A real order can be non-collinear, or repeat over a longer distance than any of the few arrangements that are calculated."], "notes_on_the_results": {"notes": ["Through its 6 P, each Tb shares faces with 2 Tb, edges with 12 Ni, and corners with 18 Ni. Through their 4 P, Ni1 and Ni3 each share edges with 3 Tb and 5 Ni, and corners with 2 Tb and 14 Ni (Ni–P–Ni 105 to 147°). Through its 4 P, Ni2 shares edges with 1 Tb and 7 Ni, and corners with 4 Tb and 12 Ni (Ni–P–Ni 106 to 147°). Through its 5 P, Ni4 shares edges with 1 Tb and 11 Ni, and corners with 4 Tb and 12 Ni (Ni–P–Ni 109 to 141°).", "The formation energy is relative to hcp Tb (taken without spin, though weak 5d moments would lower that metal by about 20 meV per atom in r²SCAN with 4f frozen), ferromagnetic fcc Ni and black P (measured enthalpies usually start from red P or else from white P, which lies higher).", "The Ni₂P in the mixture lies 33 meV per atom below a measured form, which is in space group P-62m (COD 1537576).", "The relaxed crystal is itself among the listed phases, one from the Materials Project, and the Materials Project or the COD lists a sample in its space group.", "No lower state came from starting with parallel spins."]}, "run_times": {"relaxation_and_ground_state": ["The learned potential PET-OMat, first guess at the structure, which DFT may not use (21 atoms): 9 s on 4 vCPUs (AMD EPYC).", "Our DFT code, r²SCAN single point, 2 runs (21 atoms): 23 s (160 k-points, light settings) and 67 s (63 k-points, spin-polarised) on 4 vCPUs.", "Our DFT code, r²SCAN single point, 3 runs (21 atoms): from 14 s (160 k-points, spin-polarised, light settings) to 30 s (504 k-points) on 16 vCPUs (AMD EPYC), summing to 61 s.", "Our DFT code, r²SCAN relaxation (21 atoms, 160 k-points, 5 steps): 20 s on 16 vCPUs (AMD EPYC).", "Our DFT code, r²SCAN single point with band energies (21 atoms, 275 k-points, bands at 132 k-points): 38 s on 16 vCPUs (AMD EPYC).", "Together these used 38 vCPU-minutes."]}}